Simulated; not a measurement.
{"formula": "ZnN4H8Te", "space_group": "P2_1", "property": "surface energy and band edges", "of": {"face": "(0 1 1)", "terminations": ["H, with half a plane of H at 0.20 Å, H (out of 3 H) at 0.37 Å, half a plane of H at 0.60 Å, NH3 at 0.88 Å, N2H at 1.12 Å, N at 1.26 Å, half a plane of H at 1.43 Å and NH at 1.61 Å beneath it as cut", "half a plane of H, with N at 0.77 Å, half a plane of H at 0.92 Å, 2 H (out of 3 H) at 1.06 Å, half a plane of H at 1.32 Å and N at 1.62 Å beneath it as cut"]}, "method": {"name": "r²SCAN+rVV10 on a slab", "program": "dft"}, "notes": ["The cut isn't flat, but goes round some atoms.", "The cut breaks only hydrogen bonds, 5.2 H···N (1.92 to 2.21 Å) per nm², for the two new faces together.", "The slab's two sides differ, so its energy and stress are their means, and any pair of numbers is in the order of the terminations.", "The slab is bare and stoichiometric. A learned potential (PET-OMat) chose its cut.", "The values leave out spin–orbit coupling.", "The remaining notes are on the crystal's structure and ground state.", "The gap in r²SCAN+rVV10 is typically 20 to 30% too narrow, by our tests."], "caution": "Some of these results are doubtful; see the notes after them.", "values": {"mean_surface_energy_J_per_m2": null, "ionisation_energy_eV": null, "electron_affinity_eV": null}, "structure": {"cell": {"a": 7.144, "b": 11.327, "c": 7.298, "beta": 101.58}, "sites": [["Zn", "2a", 0.063, 0, 0.1004], ["Zn", "2a", 0.4079, 0.4274, 0.6722], ["N", "2a", 0.1104, 0.5709, 0.4259], ["N", "2a", 0.1547, 0.1731, 0.075], ["N", "2a", 0.1618, 0.9413, 0.8679], ["N", "2a", 0.1688, 0.815, 0.8536], ["N", "2a", 0.2438, 0.2834, 0.5627], ["N", "2a", 0.2878, 0.1816, 0.6839], ["N", "2a", 0.3134, 0.5519, 0.4639], ["N", "2a", 0.3301, 0.211, 0.1972], ["H", "2a", 0.0481, 0.2274, 0.1036], ["H", "2a", 0.0691, 0.9731, 0.7516], ["H", "2a", 0.0694, 0.5701, 0.5521], ["H", "2a", 0.0853, 0.6541, 0.3714], ["H", "2a", 0.1022, 0.3022, 0.5527], ["H", "2a", 0.1652, 0.1873, 0.9382], ["H", "2a", 0.268, 0.2628, 0.431], ["H", "2a", 0.2369, 0.7935, 0.7478], ["H", "2a", 0.2503, 0.7845, 0.9755], ["H", "2a", 0.2774, 0.1073, 0.6023], ["H", "2a", 0.294, 0.9767, 0.8685], ["H", "2a", 0.3474, 0.5243, 0.3408], ["H", "2a", 0.3677, 0.2902, 0.146], ["H", "2a", 0.3835, 0.6304, 0.4963], ["H", "2a", 0.4281, 0.1883, 0.7482], ["H", "2a", 0.433, 0.1518, 0.1796], ["Te", "2a", 0.2525, 0.8809, 0.3772], ["Te", "2a", 0.3103, 0.5063, 0.9701]], "relaxed_in": "r²SCAN+rVV10", "starting_structure": "a measured one from the Crystallography Open Database", "slab": {"atoms": 168, "thickness_A": 18.1, "surface_cell": {"a": 7.14, "b": 13.47, "gamma": 96.2}}}, "ground_state": {"method": "r²SCAN+rVV10", "program": "dft", "energy_above_hull_meV_per_atom": 157, "magnetic_order": "none"}, "notes_on_the_results": {"notes": ["As cut, the slab has an electric field inside, from a polar cut or from charge that passes between its sides, and it wasn't relaxed. Another termination of this face needn't have one. Such a field tilts a slab's levels, and makes its energy depend on its thickness. So its figures are unreliable, and none is given as a value.", "The remaining notes are on the crystal's structure and ground state.", "Learned potentials relaxed some other structures of this formula and put them higher, and DFT didn't calculate them, so one may still be lower."], "on_the_method": {"known_error": "None applies, since it gives no value."}}, "run_times": {"this_property": ["The learned potential PET-OMat, first guess at the structure, which DFT may not use (56 atoms): 17 s on 4 vCPUs (Intel Xeon).", "The learned potential PET-OMat, screening and relaxations of candidate slabs, 6 runs: from 6.9 min (at most 128 atoms, 1 face) to 23 min (at most 200 atoms, 6 faces) on 16 vCPUs, summing to 71 min.", "r²SCAN+rVV10 single point, 21 runs: from 7 s (56 atoms, 3×3×3 k-mesh) to 6.9 min (112 atoms, 64 k-points, cell with vacuum) on 16 vCPUs, summing to 32 min.", "r²SCAN+rVV10 relaxation in a fixed cell, 5 runs (6 k-points, cell with vacuum): from 65 s (112 atoms, 12 steps) to 7.1 min (112 atoms, 32 steps) on 16 vCPUs, summing to 18 min.", "r²SCAN+rVV10 single point with band energies, 4 runs: from 10 s (56 atoms, 12 k-points, bands at 1 k-point) to 4.1 min (168 atoms, 12 k-points, bands at 17 k-points, cell with vacuum) on 16 vCPUs (Intel Xeon), summing to 8.2 min.", "HSE06 single point with band energies (56 atoms, 8 k-points, bands at 1 k-point): 47 s on 16 vCPUs (Intel Xeon).", "HSE06 single point (112 atoms, 4 k-points, cell with vacuum): 1.9 min on 16 vCPUs (AMD EPYC).", "Together these used 35 vCPU-hours.", "These runs were for 6 cuts of its faces together."]}}